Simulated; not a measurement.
{"formula": "Ti2WB6", "space_group": "P6/mmm", "property": "electric field gradients and quadrupole couplings", "method": {"name": "r²SCAN", "program": "dft", "known_error": "In our tests on 74 crystals, 83 quadrupole couplings of various elements lay typically 10% from the measured ones, and within 25% four times in five, though small ones can be far off."}, "notes": ["The gradients are for atoms at rest. Vzz is the tensor's principal value of largest size. A coupling is the size of eQVzz/h, for the isotope's tabulated quadrupole moment Q (Stone, IAEA, INDC(NDS)-0833, 2021).", "Spin–orbit coupling is left out, which can move the gradients at and beside W. In our tests it moved some heavy elements' by next to nothing, and Bi's in Bi₂Se₃ by over half.", "We haven't compared a gradient at W with measurement, so the known error doesn't cover it."], "caution": "Some of these results are doubtful; see the notes after them.", "values": {"sites": {"Ti": {"Vzz_1e21_V_per_m2": 1.24, "asymmetry": 0.0, "isotope": "49Ti", "quadrupole_coupling_size_MHz": 7.38, "highest_NQR_line_MHz": 1.58}, "W": {"Vzz_1e21_V_per_m2": 14.6, "asymmetry": 0.0}, "B": {"Vzz_1e21_V_per_m2": 0.2, "asymmetry": 0.6, "Vzz_axis": "along c", "isotope": "11B", "quadrupole_coupling_size_MHz": 0.193, "highest_NQR_line_MHz": 0.102}}}, "structure": {"cell": {"a": 5.267, "c": 3.19}, "sites": [["Ti", "2c", "1/3", "2/3", 0], ["W", "1a", 0, 0, 0], ["B", "6k", 0.335, 0, 0.5]], "relaxed_in": "r²SCAN", "starting_structure": "a calculated one from the Alexandria database"}, "ground_state": {"method": "r²SCAN", "program": "dft", "energy_above_hull_meV_per_atom": 48, "magnetic_order": "none"}, "notes_on_the_results": {"notes": ["By Löwdin's projections, B's p orbital along the axis of Vzz holds 0.92 electrons, and the two across it 0.87 each on average. These counts move charge from anions to cations, so they compare only between sites with like neighbours, and to about 0.03 electron. In our tests an imbalance of under 0.2 electron followed the gradient poorly.", "At Ti and W, a coarser mesh of k-points may change the gradient by up to a quarter, or by 0.04 × 10²¹ V/m² where it is small."]}, "run_times": {"this_property": ["r²SCAN single point with electric field gradients (9 atoms, 6,656 k-points): 8 s on 16 vCPUs (AMD EPYC).", "r²SCAN single point with electric field gradients (9 atoms, 2,880 k-points): 15 s on 4 vCPUs (AMD EPYC).", "r²SCAN single point (9 atoms, 1,600 k-points): 13 s on 4 vCPUs (AMD EPYC).", "Together these used 4.0 vCPU-minutes."]}}